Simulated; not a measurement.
{"formula": "K3ScCr2Se6", "space_group": "C2/m", "property": "magnetic ground state among collinear orders", "method": {"name": "r²SCAN", "program": "dft", "known_error": "On insulators without a U in our tests, it told rightly whether a magnet has a net moment or is an antiferromagnet in 124 of 135, missed measured ordered moments by 0.4 μB on average, and gave an order to 9 of 22 that really have none. Its competing phases and elements may have used any of our builds. Put on one zero, their energies agreed within 0.13 meV per atom in nine of ten, but about one magnetic run in fifty ended in another state."}, "notes": ["The moments are spins alone, and a site's is that within a sphere whose radius is about 0.4 of its atom's shortest bond.", "A label such as Se1 counts that element's sites, in the structure's order."], "caution": "Some of these results are doubtful; see the notes after them.", "structure": {"cell": {"a": 6.719, "b": 11.641, "c": 7.814, "beta": 106.72}, "sites": [["K", "2a", 0, 0, 0], ["K", "4g", 0, 0.3372, 0], ["Sc", "2d", 0, 0.5, 0.5], ["Cr", "4h", 0, 0.1669, 0.5], ["Se", "4i", 0.2153, 0, 0.6859], ["Se", "8j", 0.236, 0.3265, 0.6871]], "relaxed_in": "r²SCAN", "starting_structure": "a calculated one from the Alexandria database"}, "values": {"magnetic_order": "ferromagnetic", "kind_of_order_is_decided_in_this_method": false, "net_moment_μB_per_formula_unit": 6.0, "magnetisation_T": 0.24, "site_moments_μB": {"Cr": 2.99, "Se1": -0.07, "Se2": -0.07}, "list_of_orders": [{"order": "spins opposed in none of the Cr–Cr pairs at 3.88 Å and all at 7.81 Å", "energy_meV_per_magnetic_atom": 0.0}, {"order": "parallel spins", "energy_meV_per_magnetic_atom": 0}, {"order": "spins opposed in 1/3 of the Cr–Cr pairs at 3.88 Å and half at 7.81 Å", "energy_meV_per_magnetic_atom": 11.0}, {"order": "spins opposed in 1/3 of the Cr–Cr pairs at 3.88 Å and all at 7.81 Å", "energy_meV_per_magnetic_atom": 11.4}, {"order": "spins opposed in all of the Cr–Cr pairs at 3.88 Å and all at 7.81 Å", "energy_meV_per_magnetic_atom": 33}]}, "ground_state": {"method": "r²SCAN", "program": "dft", "energy_above_hull_meV_per_atom": 19}, "notes_on_the_results": {"notes": ["By their coarse meshes of k-points, the list's energies can be several meV off.", "The magnetic order is undecided, since the lowest states are too close to rank with confidence. One of them has opposed spins and no net moment, and the values are for another.", "This is the lowest state found from 12 collinear starts. The list's distances and energies, per Cr, are from rougher runs with fewer k-points, on the structure relaxed from parallel spins. With the full k-points, and relaxed only where that promised a gain, the best other state lies within 0.1 meV per Cr of it. The gap depends on the order: in r²SCAN and on the same k-points, another state, with opposed spins and no net moment, has a gap that is 0.07 eV wider. The list leaves out further states, from +11.7 up.", "Without a U, the gap in r²SCAN of a compound with moments on an open d shell can be several times too narrow."]}}